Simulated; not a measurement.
{"formula": "NaMgBr3", "space_group": "P-6c2", "property": "effective masses", "method": {"name": "r²SCAN+rVV10 without spin–orbit coupling or phonons, as the bare bands' conductivity masses, averaged over each edge's carriers at 300 K", "program": "The DFT code and BoltzTraP2 26.3.1", "known_error": "In our tests against HSE06 with spin–orbit coupling, r²SCAN's mean masses were 8% off for the electrons of 12 semiconductors and 13% off for the holes of nine, which were mostly too light."}, "notes": ["A carrier's mass is the harmonic mean over directions.", "The distance to the next band is the least at one k-point, among the states within 0.1 eV of the edge.", "The remaining notes are on the crystal's structure and ground state.", "The gap of a halide in r²SCAN+rVV10 is typically 25 to 35% too narrow, by our tests."], "caution": "Some of these results are doubtful; see the notes after them.", "structure": {"cell": {"a": 6.811, "c": 6.675}, "sites": [["Na", "2a", 0, 0, 0], ["Mg", "2c", "1/3", "2/3", 0], ["Br", "6k", 0.0207, 0.3623, 0.25]], "relaxed_in": "r²SCAN+rVV10", "starting_structure": "a calculated one from the Alexandria database"}, "values": {"electron_mass_mₑ": 0.32, "electron_masses_by_direction_mₑ": {"in the ab plane": 0.34, "along c": 0.29}, "electron_density_of_states_mass_mₑ": 0.32, "effective_density_of_conduction_states_at_300_K_per_cm3": 4.5e+18, "conduction_bottom_at": "Γ", "distance_to_the_next_conduction_band_eV": 0.66, "hole_mass_mₑ": 2.9, "hole_masses_by_direction_mₑ": {"in the ab plane": 2.6, "along c": 3.6}, "hole_density_of_states_mass_mₑ": 4.8, "effective_density_of_valence_states_at_300_K_per_cm3": 2.7e+20, "valence_top_at": "K", "distance_to_the_next_valence_band_eV": 0.0}, "ground_state": {"method": "r²SCAN+rVV10", "program": "dft", "energy_above_hull_meV_per_atom": 60, "magnetic_order": "none"}, "notes_on_the_results": {"notes": ["HSE06 puts the valence top at Γ, so the holes' masses may differ from these.", "With spin–orbit coupling the valence top is at Γ, so the holes' masses may differ from these."]}, "run_times": {"this_property": ["r²SCAN+rVV10 single point with band energies, 2 runs (10 atoms, 4×4×4 k-mesh): 18 s (bands at 13 k-points) and 24 s (bands at 28 k-points) on 4 vCPUs (Intel Xeon).", "r²SCAN+rVV10 single point with band energies, 4 runs (10 atoms, 4×4×4 k-mesh): from 10 s (bands at 104 k-points) to 21 s (bands at 320 k-points) on 16 vCPUs (Intel Xeon), summing to 58 s.", "BoltzTraP2, band interpolation and Boltzmann transport (10 atoms, 6 bands, 245 irreducible k-points): 13 s on 4 vCPUs (AMD EPYC).", "Together these used 19 vCPU-minutes."]}}